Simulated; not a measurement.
{"formula": "HI", "space_group": "C2/c", "property": "phonon spectrum", "method": {"name": "harmonic phonons by finite displacements in r²SCAN+rVV10", "program": "The DFT code for the forces and phonopy 4.13 for the interpolation, with our own scripts for the force constants and sums", "known_error": "In our tests of r²SCAN on insulators without moments, the highest optical frequency at Γ, without any longitudinal shift, was typically 1.3% from the measured one (91 crystals) and the entropy at 298 K 1.2% (62), with nine in ten within about 6 and 4%, but one soft polar mode was 30% too low."}, "notes": ["The force constants are from frozen waves at 6 distinct wavevectors, on a superlattice that is at least 16 Å across.", "The LO–TO splitting is from Born charges and ε∞ found by perturbation theory with r²SCAN.", "The optical frequencies at Γ are without the shift of the longitudinal modes.", "The sums over the modes are given whether or not the crystal survives to each temperature, and leave out anharmonicity and thermal expansion.", "The low modes, which move whole molecules or free atoms against one another, weren't tested against measurement.", "An instability between the calculated wavevectors could be missed, as could a weak one to a uniform strain.", "The Debye temperature is that of a Debye spectrum with the same mean frequency, and can lie far from the usual one, which rests on the sound waves.", "The dispersion's lines are in the reciprocal axes of the conventional cell, and run from Γ up to the wave that doubles the primitive cell. A point with * is interpolated, which is least sure for the lowest branches, and can make a real mode imaginary. At ζ = 0 the longitudinal modes have their shift for that direction.", "Wavevectors q are in the reciprocal axes of the conventional cell. After ≡ comes the shortest equivalent one.", "The values leave out spin–orbit coupling.", "The remaining notes are on the crystal's structure and ground state.", "In a crystal of molecules, the gap in r²SCAN+rVV10 was typically 35 to 45% narrower than by G₀W₀ in our tests.", "With spin–orbit coupling a gap in r²SCAN+rVV10 is usually too narrow, so it needn't be nearer the real one than the gap without."], "values": {"has_imaginary_modes": false, "highest_frequency_cm-1": 2066, "optical_frequencies_at_gamma_cm-1": [29, 29, 30, 31, 31, 32, 33, 34, 37, 37, 40, 40, 53, 53, 54, 57, 58, 60, 61, 64, 65, 263, 265, 273, 281, 311, 315, 315, 320, 328, 340, 365, 366, 367, 368, 466, 466, 1985, 1986, 2027, 2027, 2027, 2028, 2043, 2044], "highest_longitudinal_frequency_at_gamma_cm-1": 2065, "frequencies_at_zone_boundary_cm-1": {"q = (1/2, 1/2, 1/2)": [19, 22, 23, 26, 32, 33, 37, 37, 38, 38, 42, 42, 44, 47, 48, 49, 52, 53, 54, 54, 59, 59, 60, 61, 279, 288, 288, 288, 293, 304, 310, 318, 319, 327, 346, 351, 391, 392, 440, 441, 1985, 1986, 2017, 2019, 2028, 2049, 2051, 2055], "q = (1/2, 1/2, 0)": [20, 20, 24, 24, 33, 33, 35, 37, 38, 39, 42, 43, 45, 45, 48, 48, 53, 53, 55, 56, 58, 58, 60, 60, 279, 286, 289, 289, 297, 298, 311, 317, 323, 324, 348, 348, 391, 392, 439, 440, 1986, 1986, 2019, 2019, 2041, 2041, 2051, 2051], "q = (0, 0, 1/2)": [26, 26, 26, 26, 29, 29, 32, 32, 37, 37, 38, 38, 40, 40, 42, 42, 53, 53, 57, 57, 60, 60, 60, 60, 269, 269, 297, 297, 299, 299, 306, 306, 314, 314, 365, 365, 365, 365, 461, 461, 1986, 1986, 2026, 2026, 2027, 2027, 2044, 2044], "q = (1, 0, 0) ≡ (0, 1, 0)": [28, 29, 33, 33, 33, 33, 39, 42, 44, 45, 46, 47, 47, 48, 49, 50, 50, 51, 51, 53, 54, 54, 60, 62, 271, 275, 299, 302, 303, 308, 312, 315, 323, 329, 369, 370, 371, 375, 417, 421, 1986, 1987, 2017, 2025, 2025, 2038, 2053, 2066], "q = (1, 0, 1/2)": [29, 29, 32, 32, 33, 33, 41, 41, 45, 45, 47, 47, 47, 47, 49, 49, 51, 51, 54, 54, 54, 54, 59, 59, 288, 288, 299, 299, 306, 306, 312, 312, 317, 317, 370, 370, 372, 372, 419, 419, 1986, 1986, 2025, 2025, 2026, 2026, 2062, 2062]}, "dispersion_cm-1": {"(ζ, 0, 0)": {"ζ = 0": [0, 0, 0, 29, 29, 30, 31, 31, 32, 33, 34, 37, 37, 40, 40, 53, 54, 57, 58, 60, 61, 61, 64, 65, 263, 265, 273, 281, 313, 315, 315, 320, 328, 340, 365, 366, 367, 368, 466, 466, 1985, 1986, 2027, 2027, 2028, 2043, 2044, 2053], "ζ = 1/2*": [18, 28, 30, 30, 32, 34, 35, 37, 37, 38, 39, 40, 42, 43, 44, 49, 52, 54, 56, 57, 58, 59, 59, 63, 277, 287, 289, 290, 294, 298, 311, 319, 322, 324, 368, 368, 369, 369, 443, 445, 1985, 1986, 2021, 2028, 2028, 2033, 2054, 2055], "ζ = 1": [28, 29, 33, 33, 33, 33, 39, 42, 44, 45, 46, 47, 47, 48, 49, 50, 50, 51, 51, 53, 54, 54, 60, 62, 271, 275, 299, 302, 303, 308, 312, 315, 323, 329, 369, 370, 371, 375, 417, 421, 1986, 1987, 2017, 2025, 2025, 2038, 2053, 2066]}, "(0, ζ, 0)": {"ζ = 0": [0, 0, 0, 29, 29, 30, 31, 31, 32, 33, 34, 37, 37, 40, 40, 53, 53, 54, 57, 58, 60, 61, 65, 73, 263, 265, 273, 281, 311, 315, 315, 320, 328, 340, 365, 366, 367, 368, 466, 466, 1985, 1986, 2027, 2027, 2027, 2043, 2044, 2065], "ζ = 1/2*": [16, 23, 24, 31, 32, 33, 33, 37, 38, 38, 39, 40, 42, 42, 45, 51, 51, 52, 55, 56, 58, 59, 61, 69, 265, 279, 284, 290, 307, 309, 310, 314, 325, 336, 367, 368, 369, 371, 444, 447, 1984, 1987, 2022, 2026, 2026, 2040, 2050, 2066], "ζ = 1": [28, 29, 33, 33, 33, 33, 39, 42, 44, 45, 46, 47, 47, 48, 49, 50, 50, 51, 51, 53, 54, 54, 60, 62, 271, 275, 299, 302, 303, 308, 312, 315, 323, 329, 369, 370, 371, 375, 417, 421, 1986, 1987, 2017, 2025, 2025, 2038, 2053, 2066]}, "(0, 0, ζ)": {"ζ = 0": [0, 0, 0, 29, 29, 30, 31, 31, 32, 33, 34, 37, 37, 40, 40, 53, 53, 54, 57, 58, 60, 61, 64, 65, 263, 265, 273, 281, 312, 315, 315, 320, 328, 340, 365, 366, 367, 368, 466, 466, 1985, 1986, 2027, 2027, 2027, 2028, 2043, 2044], "ζ = 1/4*": [15, 15, 20, 29, 29, 31, 32, 33, 33, 35, 35, 36, 36, 41, 41, 49, 54, 56, 56, 56, 58, 59, 62, 64, 266, 272, 274, 286, 307, 309, 310, 315, 321, 330, 364, 365, 366, 366, 464, 464, 1985, 1986, 2026, 2027, 2027, 2027, 2043, 2044], "ζ = 1/2": [26, 26, 26, 26, 29, 29, 32, 32, 37, 37, 38, 38, 40, 40, 42, 42, 53, 53, 57, 57, 60, 60, 60, 60, 269, 269, 297, 297, 299, 299, 306, 306, 314, 314, 365, 365, 365, 365, 461, 461, 1986, 1986, 2026, 2026, 2027, 2027, 2044, 2044]}}, "density_of_states": {"bin_width_cm-1": 200, "percent_of_modes": [50, 29, 4, 0, 0, 0, 0, 0, 0, 4, 12]}, "mean_frequency_cm-1": 471, "mean_frequency_by_element_cm-1": {"H": 892, "I": 50}, "debye_temperature_of_the_mean_frequency_K": 903, "widest_gap_cm-1": 1518, "branch_groups": [{"branches": 24, "range_cm-1": [0, 73], "kinetic_energy_percent": {"I": 99}}, {"branches": 14, "range_cm-1": [263, 392], "kinetic_energy_percent": {"H": 100}}, {"branches": 2, "range_cm-1": [417, 466], "kinetic_energy_percent": {"H": 99}}, {"branches": 2, "range_cm-1": [1984, 1987], "kinetic_energy_percent": {"H": 99}}, {"branches": 6, "range_cm-1": [2017, 2066], "kinetic_energy_percent": {"H": 99}}], "zero_point_energy_meV_per_atom": 87.5, "vibrational_free_energy_meV_per_atom": {"50 K": 85, "100 K": 77, "200 K": 50, "298 K": 15, "600 K": -128, "1000 K": -368}, "vibrational_entropy_J_per_K_mol_atoms": {"50 K": 11.2, "100 K": 19.7, "200 K": 30.6, "298 K": 38.0, "600 K": 52.0, "1000 K": 63.2}, "isochoric_heat_capacity_J_per_K_mol_atoms": {"50 K": 11.0, "100 K": 13.7, "200 K": 17.6, "298 K": 19.1, "600 K": 21.1, "1000 K": 22.8}, "isochoric_specific_heat_at_298_K_J_per_g_K": 0.299, "mean_on_site_force_constant_N_per_m": {"H": 85, "I": 104}, "rms_displacement_along_one_axis_at_298_K_Å": {"H": 0.3, "I": 0.213}, "rms_displacement_along_one_axis_at_0_K_Å": {"H": 0.198, "I": 0.059}, "rms_displacement_by_axis_at_298_K_Å": {"H": {"a": 0.277, "b": 0.277, "c": 0.317}, "I": {"a": 0.203, "b": 0.203, "c": 0.22}}}, "measured": ["Measured on HI (phase not stated): Debye temperature 73 K (calorimetric, from low-temperature heat capacity)."], "structure": {"cell": {"a": 11.668, "b": 11.6, "c": 8.788, "beta": 131.62}, "sites": [["H", "8f", 0.0831, 0.1479, 0.4852], ["H", "8f", 0.1471, 0.4103, 0.4982], ["I", "8f", 0.0202, 0.2466, 0.0197], ["I", "8f", 0.2529, 0.0116, 0.9987]], "relaxed_in": "r²SCAN+rVV10", "starting_structure": "a measured one, of the deuterated compound, from the Crystallography Open Database"}, "ground_state": {"method": "r²SCAN+rVV10", "program": "dft", "energy_above_hull_meV_per_atom": 12, "magnetic_order": "none"}, "notes_on_the_results": {"notes": ["The zone's boundary is listed only where a wave doubles the cell. The softest mode there has 99% of its kinetic energy on I. H moves furthest."]}, "run_times": {"this_property": ["r²SCAN+rVV10 single point (16 atoms, 32 k-points): 29 s on 4 vCPUs (Intel Xeon).", "r²SCAN+rVV10 single point, 108 runs: from 5 s (16 atoms, 32 k-points) to 43 s (32 atoms, 16 k-points) on 16 vCPUs, summing to 38 min.", "r²SCAN DFPT permittivity and Born charges with their ground state (16 atoms, 3×3×3 k-mesh, further k-points of its own for the field's response): 70 s on 16 vCPUs (Intel Xeon).", "phonopy, phonon spectrum and thermal properties from given force constants (16 atoms): 4 s on 4 vCPUs (AMD EPYC).", "phonopy, phonon density of states from given force constants (16 atoms): 2 s on 4 vCPUs (AMD EPYC).", "phonopy, phonon dispersion from given force constants (16 atoms): 1 s on 4 vCPUs (AMD EPYC).", "Together these used 11 vCPU-hours."]}}